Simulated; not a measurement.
{"formula": "C6H6N4Ni", "space_group": "Pbcn", "property": "electric field gradients and quadrupole couplings", "method": {"name": "r²SCAN+rVV10", "program": "our DFT code", "known_error": "In our tests on 74 crystals, 83 quadrupole couplings of various elements lay typically 10% from the measured ones, and within 25% four times in five, though small ones can be far off."}, "notes": ["The gradients are for atoms at rest. Vzz is the tensor's principal value of largest size. A coupling is the size of eQVzz/h, for the isotope's tabulated quadrupole moment Q (Stone, IAEA, INDC(NDS)-0833, 2021). A site's number counts its element's sites in the structure's order.", "The gradient at Ni is less sure than the known error says. In our repeats of gradients over 0.3 × 10²¹ V/m² that passed our other checks, our DFT code's and VASP's sizes differed by over a quarter at 17 of 48 sites of Ni and 12 of 44 of Ir, against 4% of all others.", "Our tests had no ²H, and no ¹⁴N in a molecule. Where water or a CH₃, NH₃ or NH₄ group turns, a measured coupling is an average, and can be far smaller.", "The remaining notes are on the crystal's structure and ground state.", "The gap in r²SCAN+rVV10 is typically 20 to 30% too narrow, by our tests."], "values": {"sites": {"Ni": {"Vzz_1e21_V_per_m2": -15.0, "asymmetry": 0.02, "isotope": "61Ni", "quadrupole_coupling_size_MHz": 58.7, "highest_NQR_line_MHz": 29.4}, "C1": {"Vzz_1e21_V_per_m2": -1.79, "asymmetry": 0.39}, "C2": {"Vzz_1e21_V_per_m2": -1.55, "asymmetry": 0.16}, "C3": {"Vzz_1e21_V_per_m2": -1.97, "asymmetry": 0.21}, "N1": {"Vzz_1e21_V_per_m2": 3.28, "asymmetry": 0.71, "Vzz_axis": "at 39° to its shortest bond (to C)", "isotope": "14N", "quadrupole_coupling_size_MHz": 1.62, "highest_NQR_line_MHz": 1.5}, "N2": {"Vzz_1e21_V_per_m2": 3.24, "asymmetry": 0.8, "Vzz_axis": "at 39° to its shortest bond (to C)", "isotope": "14N", "quadrupole_coupling_size_MHz": 1.6, "highest_NQR_line_MHz": 1.52}, "H1": {"Vzz_1e21_V_per_m2": 2.95, "asymmetry": 0.08, "isotope": "2H", "quadrupole_coupling_size_MHz": 0.204, "highest_NQR_line_MHz": 0.157}, "H2": {"Vzz_1e21_V_per_m2": 2.97, "asymmetry": 0.1, "isotope": "2H", "quadrupole_coupling_size_MHz": 0.205, "highest_NQR_line_MHz": 0.159}, "H3": {"Vzz_1e21_V_per_m2": 3.0, "asymmetry": 0.09, "isotope": "2H", "quadrupole_coupling_size_MHz": 0.207, "highest_NQR_line_MHz": 0.16}}}, "structure": {"cell": {"a": 7.31, "b": 8.716, "c": 10.264}, "sites": [["Ni", "4c", 0, 0.0659, 0.25], ["C", "8d", 0.1076, 0.3118, 0.4247], ["C", "8d", 0.2148, 0.2098, 0.7568], ["C", "8d", 0.2286, 0.4321, 0.4256], ["N", "8d", 0.1456, 0.223, 0.3179], ["N", "8d", 0.1595, 0.0819, 0.8185], ["H", "8d", -0.003, 0.2837, 0.4902], ["H", "8d", 0.1563, 0.2518, 0.6675], ["H", "8d", 0.2428, 0.4752, 0.9942]], "relaxed_in": "r²SCAN+rVV10", "starting_structure": "a measured one from the Crystallography Open Database"}, "ground_state": {"method": "r²SCAN+rVV10", "program": "our DFT code", "energy_above_hull_meV_per_atom": 160, "magnetic_order": "none"}, "notes_on_the_results": {"notes": ["By Löwdin's projections, N1's p orbital along the axis of Vzz holds 1.16 electrons, and the two across it 1.40 each on average; N2's p orbital along the axis of Vzz holds 1.16 electrons, and the two across it 1.41 each on average. These counts move charge from anions to cations, so they compare only between sites with like neighbours, and to about 0.03 electron. In our tests such counts followed large changes of a gradient, but not always those of about 10%."]}, "run_times": {"this_property": ["Our DFT code, r²SCAN+rVV10 single point with electric field gradients (68 atoms, 72 k-points): 21 s on 16 vCPUs (AMD EPYC).", "Our DFT code, r²SCAN+rVV10 single point (68 atoms, 72 k-points): 33 s on 16 vCPUs (AMD EPYC).", "Together these used 14 vCPU-minutes."]}}